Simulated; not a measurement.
{"formula": "C14H24N6Rb2", "space_group": "P-1", "property": "relaxed structure and formation energy", "method": {"name": "r²SCAN+rVV10", "program": "dft", "known_error": "On molecular and organic crystals with hydrogen in our tests, none with a Hubbard U, it put 14 formation energies 0.1 eV per atom below their measured enthalpies, and made volumes 5% too small, on average. Its competing phases and elements may have used one too. Put on one zero, their energies agreed within 0.13 meV per atom in nine of ten, but about one magnetic run in fifty ended in another state."}, "notes": ["The hull is built from a list of measured and predicted phases of these elements, in the same method. Most of those were relaxed by a learned potential and then loosely by DFT, which in a few left the potential's cell as it was.", "The formation energy leaves out zero-point energy, which matters with so much hydrogen, and in our tests those of compounds rich in N–H bonds lay 0.06 to 0.19 eV per atom below their measured enthalpies.", "An organic compound can lie far above the hull and still keep, since its bonds change only over high barriers.", "The groups are judged by their atoms' distances, and leave out bonds to metals.", "A label such as C1 counts that element's sites, in the structure's order.", "The formation energy is relative to bcc Rb, graphite, N₂ molecules and H₂ molecules.", "Our list of phases has no other structure of this formula, so none was compared."], "caution": "Some of these results are doubtful; see the notes after them.", "structure": {"cell": {"a": 6.09, "b": 7.524, "c": 9.383, "alpha": 97.3, "beta": 98.8, "gamma": 104.29}, "sites": [["Rb", "2i", 0.0435, 0.2368, 0.0239], ["C", "2i", 0.1657, 0.5042, 0.7341], ["C", "2i", 0.1897, 0.9862, 0.3473], ["C", "2i", 0.2515, 0.4164, 0.6242], ["C", "2i", 0.3951, 0.1124, 0.3034], ["C", "2i", 0.4406, 0.5975, 0.1852], ["C", "2i", 0.4556, 0.4863, 0.9253], ["C", "2i", 0.4624, 0.3705, 0.6694], ["N", "2i", 0.0323, -0.002, 0.7298], ["N", "2i", 0.2546, 0.544, 0.8768], ["N", "2i", 0.4112, 0.0558, 0.1503], ["H", "2i", 0.0077, 0.5463, 0.7024], ["H", "2i", 0.0639, 0.8803, 0.6813], ["H", "2i", 0.1603, 0.105, 0.7129], ["H", "2i", 0.1693, 0.3962, 0.5105], ["H", "2i", 0.2082, 0.018, 0.4668], ["H", "2i", 0.1926, 0.8409, 0.3212], ["H", "2i", 0.2786, 0.6296, 0.1509], ["H", "2i", 0.3813, 0.2559, 0.3169], ["H", "2i", 0.4709, 0.9404, 0.1432], ["H", "2i", 0.4485, 0.8848, 0.6191], ["H", "2i", 0.4516, 0.6858, 0.4115], ["H", "2i", 0.4661, 0.8418, 0.8771]], "relaxed_in": "r²SCAN+rVV10", "before_relaxation": {"source": "a measured one from the Crystallography Open Database", "space_group": "P-1", "cell": {"a": 6.205, "b": 7.632, "c": 9.574, "alpha": 96.82, "beta": 99.59, "gamma": 104.05}, "sites": [["Rb", "2i", 0.0418, 0.239, 0.0222], ["C", "2i", 0.166, 0.5066, 0.7378], ["C", "2i", 0.1903, 0.9849, 0.3454], ["C", "2i", 0.2514, 0.4254, 0.6306], ["C", "2i", 0.3892, 0.1109, 0.304], ["C", "2i", 0.4453, 0.5938, 0.1826], ["C", "2i", 0.4541, 0.4867, 0.9264], ["C", "2i", 0.4583, 0.3781, 0.6755], ["N", "2i", 0.0297, 0.0004, 0.7327], ["N", "2i", 0.2533, 0.5433, 0.8795], ["N", "2i", 0.4037, 0.0583, 0.1534], ["H", "2i", 0.0301, 0.5403, 0.7079], ["H", "2i", 0.055, 0.897, 0.69], ["H", "2i", 0.136, 0.087, 0.724], ["H", "2i", 0.1768, 0.4023, 0.5326], ["H", "2i", 0.1994, 0.0155, 0.45], ["H", "2i", 0.199, 0.8569, 0.3245], ["H", "2i", 0.312, 0.627, 0.1552], ["H", "2i", 0.3747, 0.2378, 0.3186], ["H", "2i", 0.454, 0.98, 0.147], ["H", "2i", 0.4687, 0.8915, 0.6323], ["H", "2i", 0.4714, 0.6731, 0.3939], ["H", "2i", 0.493, 0.857, 0.864]]}}, "values": {"formation_energy_eV_per_atom": -0.143, "energy_above_hull_meV_per_atom": 134, "cohesive_energy_eV_per_atom": 4.37, "band_gap_eV": 0.76, "gap_is_direct": false, "least_direct_gap_eV": 0.78, "density_g_per_cm3": 1.83, "volume_Å3_per_atom": 8.82, "magnetic_order": "none", "covalent_groups_of_non_metals_per_formula_unit": {"C10H8N2": 1, "C2H8N2": 2}, "dimensions_of_bonding": 2, "is_polar": false, "nearest_neighbours_Å": {"N–H": 1.02, "C–H": 1.08, "C–N": 1.33, "C–C": 1.37, "Rb–N": 2.91}, "neighbours": {"Rb": "6 N at 2.91 to 3.14 Å and 3 C (1 at 3.08, 1 at 3.17 and 1 at 3.18 Å) [2 more C at 3.40 to 3.50 Å]", "C1": "1 H at 1.10 Å, 1 N at 1.33 Å and 1 C at 1.39 Å (N–C–C 127°)", "C2 and C4": "2 H at 1.09 to 1.10 Å (106° apart), 1 N at 1.47 Å and 1 C at 1.52 Å (N–C–C 112°)", "C3 and C7": "1 H at 1.08 to 1.09 Å and 2 C at 1.37 to 1.43 Å (C–C–C 116 to 120°)", "C5": "1 H at 1.08 Å, 2 C at 1.37 and 1.45 Å (C–C–C 122°) and 1 Rb at 3.18 Å", "C6": "2 C at 1.39 and 1.45 Å, 1 N at 1.43 Å and 2 Rb at 3.08 and 3.17 Å", "N1 and N3": "2 H at 1.02 Å (105 to 106° apart), 1 C at 1.47 Å and 2 Rb at 3.06 to 3.14 Å", "N2": "2 C at 1.33 and 1.43 Å (118° apart) and 2 Rb at 2.91 and 2.96 Å", "H1, H4, H5, H6, H7, H8, H10 and H11": "1 C at 1.08 to 1.10 Å", "H2 and H3": "1 N at 1.02 Å", "H9": "1 N at 1.02 Å, facing 1 N at 2.98 Å (N–H···N 116°, beyond van der Waals contact)", "H12": "1 N at 1.02 Å, facing 1 N at 2.29 Å (N–H···N 157°)"}, "shortest_distances_of_other_pairs_Å": {"Rb–Rb": 3.43}, "lowest_mixture_of_other_formulas": [{"formula": "NH3", "space_group": "P2_13", "share_of_atoms": 0.348, "formation_energy_eV_per_atom": -0.365, "structure_is_from": "the Materials Project"}, {"formula": "CH4", "space_group": "I-43m", "share_of_atoms": 0.326, "formation_energy_eV_per_atom": -0.258, "structure_is_from": "the Materials Project"}, {"formula": "C", "share_of_atoms": 0.217}, {"formula": "Rb2CN2", "space_group": "C2/m", "share_of_atoms": 0.109, "formation_energy_eV_per_atom": -0.605, "structure_is_from": "the Materials Project"}], "energy_above_that_mixture_meV_per_atom": 134}, "measured": ["Measured at 150 K: a = 6.205 Å, b = 7.632 Å, c = 9.574 Å, α = 96.82°, β = 99.59° and γ = 104.05° (Inorganic Chemistry, 2009; COD 4303036). The relaxed volume is 5.2% smaller. In the measured cell, the relaxed fractional coordinates put every atom but H within 0.09 Å of its measured place, and every H within 0.35 Å. A measured place of H is often rough, above all where it was found with X-rays, which hardly see H and put it too near the atom that it is bonded to.", "Measured: volume 9.30 Å³/atom (150 K, diffraction)."], "notes_on_the_results": {"notes": ["DFT reaches this structure both by itself and after a learned potential has taken the relaxation's first steps. No distortion of lower symmetry was looked for, except any that an order of spins or orbitals brings, so the crystal may be unstable against one.", "Its volume ends 5% smaller than in the measured structure from which it began. The calculation leaves out thermal and zero-point expansion.", "The strongest bonds, judged by their lengths, form layers, and the shortest contact between those is H–H at 2.27 Å. Between atoms other than H it is C–C at 3.63 Å.", "No moments survive from a start with parallel spins.", "The band gap is indirect, from the zone-boundary point k = (0, 0, 0.5) to a point near k = (0.19, 0.1, 0.09). The least direct gap lies at the zone-boundary point k = (0, 0, 0.5). Here k is in the reciprocal axes of the conventional cell.", "At its size, the gap in r²SCAN+rVV10 is typically 20 to 40% too narrow, by our tests, and can be under half the real one."]}, "run_times": {"relaxation_and_ground_state": ["The learned potential PET-MAD, first guess at the structure, which DFT may not use (46 atoms): 17 s on 4 vCPUs (Intel Xeon).", "r²SCAN+rVV10 single point, 2 runs (46 atoms, 24 k-points, spin-polarised): 10 to 15 s each on 16 vCPUs (AMD EPYC).", "r²SCAN+rVV10 relaxation, 5 runs (46 atoms): from 8 s (60 k-points, 2 steps) to 39 s (48 k-points, 16 steps) on 16 vCPUs (AMD EPYC), summing to 1.7 min.", "r²SCAN+rVV10 single point with band energies, 3 runs (46 atoms, 60 k-points): from 16 s (bands at 61 k-points) to 20 s (bands at 215 k-points) on 16 vCPUs (AMD EPYC), summing to 54 s.", "Together these used 49 vCPU-minutes."]}}